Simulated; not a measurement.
{"formula": "Li8GeO6", "space_group": "P6_3cm", "property": "shifts of the vibrations at Γ with pressure", "method": {"name": "harmonic modes at Γ, from force constants by perturbation theory in r²SCAN, in cells with 2% less and more volume, with the shape and atoms relaxed", "program": "The DFT code, with our own scripts for the modes and their slopes", "known_error": "In our tests on 14 insulators without moments, half of 62 measured slopes, all under 10 cm⁻¹ per GPa, were met within 0.4, and nine in ten within 1.1."}, "notes": ["A Grüneisen parameter is −d ln ν/d ln V, and a slope is that times the frequency over the bulk modulus, both at zero pressure and 0 K.", "In our tests, two codes' Grüneisen parameters differed by up to 0.15 for lines above 170 cm⁻¹, and mostly by up to 0.4 for those from 90 to 150, and none under 90 was compared. For a line near 90 cm⁻¹ that pressure softens fast, they were −5.9 and −4.4.", "Polar modes are taken at their transverse frequencies.", "The remaining notes are on the crystal's structure and ground state.", "The gap in r²SCAN is typically 20 to 30% too narrow, by our tests."], "caution": "The crystal's structure or ground state is in some doubt; see the notes after the results.", "structure": {"cell": {"a": 5.473, "c": 10.673}, "sites": [["Li", "4b", "1/3", "2/3", 0], ["Li", "6c", 0.3125, 0, 0.1399], ["Li", "6c", 0.3969, 0, 0.7793], ["Ge", "2a", 0, 0, 0.4108], ["O", "2a", 0, 0, 0.2427], ["O", "4b", "1/3", "2/3", 0.1911], ["O", "6c", 0.3065, 0, 0.9578]], "relaxed_in": "r²SCAN", "starting_structure": "a measured one from the Crystallography Open Database"}, "values": {"highest_mode_slope_cm-1_per_GPa": 6.0, "highest_mode_gruneisen_parameter": 0.62, "least_gruneisen_parameter_of_modes_from_50_cm-1": 0.2, "modes": [{"frequency_cm-1": 120, "symmetry": "E2", "allowed_in": "Raman", "gruneisen_parameter": 0.5, "slope_cm-1_per_GPa": 0.7, "kinetic_energy_and_motion": "Ge 53%, O 38%; shifts GeO₄ groups"}, {"frequency_cm-1": 159, "symmetry": "E2", "allowed_in": "Raman", "gruneisen_parameter": 0.2, "slope_cm-1_per_GPa": 0.3, "kinetic_energy_and_motion": "O 54%, Li 46%"}, {"frequency_cm-1": 163, "symmetry": "B2", "allowed_in": "neither Raman nor infrared", "gruneisen_parameter": 1.4, "slope_cm-1_per_GPa": 2.7, "kinetic_energy_and_motion": "Ge 66%, O 27%; shifts GeO₄ groups"}, {"frequency_cm-1": 191, "symmetry": "E1", "allowed_in": "Raman and infrared", "gruneisen_parameter": 0.23, "slope_cm-1_per_GPa": 0.5, "kinetic_energy_and_motion": "O 52%, Li 30%, Ge 18%"}, {"frequency_cm-1": 218, "symmetry": "A1", "allowed_in": "Raman and infrared", "gruneisen_parameter": 1.03, "slope_cm-1_per_GPa": 2.8, "kinetic_energy_and_motion": "Li 59%, Ge 30%"}, {"frequency_cm-1": 227, "symmetry": "A2", "allowed_in": "neither Raman nor infrared", "gruneisen_parameter": 0.48, "slope_cm-1_per_GPa": 1.3, "kinetic_energy_and_motion": "O 86%"}, {"frequency_cm-1": 228, "symmetry": "E2", "allowed_in": "Raman", "gruneisen_parameter": 1.24, "slope_cm-1_per_GPa": 3.5, "kinetic_energy_and_motion": "Li 63%, O 37%"}, {"frequency_cm-1": 248, "symmetry": "E1", "allowed_in": "Raman and infrared", "gruneisen_parameter": 0.51, "slope_cm-1_per_GPa": 1.6, "kinetic_energy_and_motion": "Li 64%, O 34%"}, {"frequency_cm-1": 257, "symmetry": "B2", "allowed_in": "neither Raman nor infrared", "gruneisen_parameter": 1.76, "slope_cm-1_per_GPa": 5.5, "kinetic_energy_and_motion": "O 55%, Li 42%"}, {"frequency_cm-1": 263, "symmetry": "B1", "allowed_in": "neither Raman nor infrared", "gruneisen_parameter": 1.77, "slope_cm-1_per_GPa": 5.7, "kinetic_energy_and_motion": "Li 78%, O 22%"}, {"frequency_cm-1": 283, "symmetry": "E1", "allowed_in": "Raman and infrared", "gruneisen_parameter": 1.4, "slope_cm-1_per_GPa": 4.9, "kinetic_energy_and_motion": "O 62%, Li 21%, Ge 17%"}, {"frequency_cm-1": 284, "symmetry": "E2", "allowed_in": "Raman", "gruneisen_parameter": 1.09, "slope_cm-1_per_GPa": 3.8, "kinetic_energy_and_motion": "O 57%, Li 35%"}, {"frequency_cm-1": 292, "symmetry": "B2", "allowed_in": "neither Raman nor infrared", "gruneisen_parameter": 0.67, "slope_cm-1_per_GPa": 2.4, "kinetic_energy_and_motion": "Li 69%, O 25%"}, {"frequency_cm-1": 304, "symmetry": "B1", "allowed_in": "neither Raman nor infrared", "gruneisen_parameter": 1.59, "slope_cm-1_per_GPa": 5.9, "kinetic_energy_and_motion": "O 95%; turns GeO₄ groups"}, {"frequency_cm-1": 311, "symmetry": "A2", "allowed_in": "neither Raman nor infrared", "gruneisen_parameter": 1.95, "slope_cm-1_per_GPa": 7.5, "kinetic_energy_and_motion": "Li 95%"}, {"frequency_cm-1": 314, "symmetry": "A1", "allowed_in": "Raman and infrared", "gruneisen_parameter": 1.39, "slope_cm-1_per_GPa": 5.3, "kinetic_energy_and_motion": "O 45%, Li 45%"}, {"frequency_cm-1": 333, "symmetry": "E1", "allowed_in": "Raman and infrared", "gruneisen_parameter": 1.06, "slope_cm-1_per_GPa": 4.3, "kinetic_energy_and_motion": "Li 51%, O 46%"}, {"frequency_cm-1": 334, "symmetry": "B2", "allowed_in": "neither Raman nor infrared", "gruneisen_parameter": 1.12, "slope_cm-1_per_GPa": 4.6, "kinetic_energy_and_motion": "Li 84%"}, {"frequency_cm-1": 340, "symmetry": "E2", "allowed_in": "Raman", "gruneisen_parameter": 0.48, "slope_cm-1_per_GPa": 2.0, "kinetic_energy_and_motion": "O 60%, Li 37%; bends GeO₄ groups"}, {"frequency_cm-1": 347, "symmetry": "B1", "allowed_in": "neither Raman nor infrared", "gruneisen_parameter": 1.17, "slope_cm-1_per_GPa": 5.0, "kinetic_energy_and_motion": "O 77%, Li 23%"}, {"frequency_cm-1": 378, "symmetry": "A2", "allowed_in": "neither Raman nor infrared", "gruneisen_parameter": 1.06, "slope_cm-1_per_GPa": 4.9, "kinetic_energy_and_motion": "O 97%"}, {"frequency_cm-1": 379, "symmetry": "E2", "allowed_in": "Raman", "gruneisen_parameter": 1.93, "slope_cm-1_per_GPa": 9.0, "kinetic_energy_and_motion": "Li 48%, O 40%"}, {"frequency_cm-1": 389, "symmetry": "E1", "allowed_in": "Raman and infrared", "gruneisen_parameter": 1.67, "slope_cm-1_per_GPa": 8.0, "kinetic_energy_and_motion": "Li 57%, O 43%"}, {"frequency_cm-1": 401, "symmetry": "E1", "allowed_in": "Raman and infrared", "gruneisen_parameter": 1.56, "slope_cm-1_per_GPa": 7.7, "kinetic_energy_and_motion": "Li 59%, O 41%"}, {"frequency_cm-1": 410, "symmetry": "A1", "allowed_in": "Raman and infrared", "gruneisen_parameter": 0.98, "slope_cm-1_per_GPa": 4.9, "kinetic_energy_and_motion": "Li 78%"}, {"frequency_cm-1": 412, "symmetry": "E2", "allowed_in": "Raman", "gruneisen_parameter": 1.4, "slope_cm-1_per_GPa": 7.1, "kinetic_energy_and_motion": "Li 78%, O 20%"}, {"frequency_cm-1": 419, "symmetry": "E1", "allowed_in": "Raman and infrared", "gruneisen_parameter": 1.43, "slope_cm-1_per_GPa": 7.4, "kinetic_energy_and_motion": "Li 88%"}, {"frequency_cm-1": 431, "symmetry": "E2", "allowed_in": "Raman", "gruneisen_parameter": 1.47, "slope_cm-1_per_GPa": 7.8, "kinetic_energy_and_motion": "O 51%, Li 49%"}, {"frequency_cm-1": 434, "symmetry": "A2", "allowed_in": "neither Raman nor infrared", "gruneisen_parameter": 1.86, "slope_cm-1_per_GPa": 9.9, "kinetic_energy_and_motion": "Li 88%"}, {"frequency_cm-1": 443, "symmetry": "E2", "allowed_in": "Raman", "gruneisen_parameter": 1.39, "slope_cm-1_per_GPa": 7.5, "kinetic_energy_and_motion": "Li 52%, O 48%"}, {"frequency_cm-1": 449, "symmetry": "A1", "allowed_in": "Raman and infrared", "gruneisen_parameter": 1.31, "slope_cm-1_per_GPa": 7.2, "kinetic_energy_and_motion": "O 71%, Li 27%"}, {"frequency_cm-1": 461, "symmetry": "E1", "allowed_in": "Raman and infrared", "gruneisen_parameter": 1.4, "slope_cm-1_per_GPa": 7.9, "kinetic_energy_and_motion": "O 63%, Li 34%"}, {"frequency_cm-1": 463, "symmetry": "B1", "allowed_in": "neither Raman nor infrared", "gruneisen_parameter": 1.42, "slope_cm-1_per_GPa": 8.1, "kinetic_energy_and_motion": "Li 99%"}, {"frequency_cm-1": 465, "symmetry": "E1", "allowed_in": "Raman and infrared", "gruneisen_parameter": 1.46, "slope_cm-1_per_GPa": 8.3, "kinetic_energy_and_motion": "O 65%, Li 34%"}, {"frequency_cm-1": 465, "symmetry": "A1", "allowed_in": "Raman and infrared", "gruneisen_parameter": 1.51, "slope_cm-1_per_GPa": 8.6, "kinetic_energy_and_motion": "Li 84%"}, {"frequency_cm-1": 477, "symmetry": "E2", "allowed_in": "Raman", "gruneisen_parameter": 1.69, "slope_cm-1_per_GPa": 9.9, "kinetic_energy_and_motion": "O 58%, Li 42%"}, {"frequency_cm-1": 480, "symmetry": "B2", "allowed_in": "neither Raman nor infrared", "gruneisen_parameter": 0.62, "slope_cm-1_per_GPa": 3.7, "kinetic_energy_and_motion": "O 54%, Li 45%"}, {"frequency_cm-1": 484, "symmetry": "E1", "allowed_in": "Raman and infrared", "gruneisen_parameter": 1.89, "slope_cm-1_per_GPa": 11.3, "kinetic_energy_and_motion": "Li 64%, O 35%"}, {"frequency_cm-1": 489, "symmetry": "E2", "allowed_in": "Raman", "gruneisen_parameter": 1.41, "slope_cm-1_per_GPa": 8.5, "kinetic_energy_and_motion": "Li 78%, O 22%"}, {"frequency_cm-1": 501, "symmetry": "E2", "allowed_in": "Raman", "gruneisen_parameter": 1.77, "slope_cm-1_per_GPa": 10.9, "kinetic_energy_and_motion": "Li 77%, O 23%"}, {"frequency_cm-1": 517, "symmetry": "E1", "allowed_in": "Raman and infrared", "gruneisen_parameter": 1.13, "slope_cm-1_per_GPa": 7.2, "kinetic_energy_and_motion": "Li 81%, O 15%"}, {"frequency_cm-1": 524, "symmetry": "B2", "allowed_in": "neither Raman nor infrared", "gruneisen_parameter": 1.38, "slope_cm-1_per_GPa": 8.9, "kinetic_energy_and_motion": "Li 90%"}, {"frequency_cm-1": 555, "symmetry": "A1", "allowed_in": "Raman and infrared", "gruneisen_parameter": 1.11, "slope_cm-1_per_GPa": 7.6, "kinetic_energy_and_motion": "Li 78%, O 21%"}, {"frequency_cm-1": 559, "symmetry": "E2", "allowed_in": "Raman", "gruneisen_parameter": 1.27, "slope_cm-1_per_GPa": 8.8, "kinetic_energy_and_motion": "Li 93%"}, {"frequency_cm-1": 572, "symmetry": "E1", "allowed_in": "Raman and infrared", "gruneisen_parameter": 1.32, "slope_cm-1_per_GPa": 9.3, "kinetic_energy_and_motion": "Li 97%"}, {"frequency_cm-1": 584, "symmetry": "B1", "allowed_in": "neither Raman nor infrared", "gruneisen_parameter": 1.03, "slope_cm-1_per_GPa": 7.4, "kinetic_energy_and_motion": "Li 95%"}, {"frequency_cm-1": 603, "symmetry": "A2", "allowed_in": "neither Raman nor infrared", "gruneisen_parameter": 0.96, "slope_cm-1_per_GPa": 7.2, "kinetic_energy_and_motion": "Li 100%"}, {"frequency_cm-1": 615, "symmetry": "B2", "allowed_in": "neither Raman nor infrared", "gruneisen_parameter": 0.81, "slope_cm-1_per_GPa": 6.2, "kinetic_energy_and_motion": "Li 54%, O 38%"}, {"frequency_cm-1": 621, "symmetry": "E1", "allowed_in": "Raman and infrared", "gruneisen_parameter": 1.25, "slope_cm-1_per_GPa": 9.5, "kinetic_energy_and_motion": "Li 95%"}, {"frequency_cm-1": 636, "symmetry": "E2", "allowed_in": "Raman", "gruneisen_parameter": 1.13, "slope_cm-1_per_GPa": 8.8, "kinetic_energy_and_motion": "Li 94%"}, {"frequency_cm-1": 642, "symmetry": "A1", "allowed_in": "Raman and infrared", "gruneisen_parameter": 0.94, "slope_cm-1_per_GPa": 7.4, "kinetic_energy_and_motion": "Li 73%, O 26%"}, {"frequency_cm-1": 671, "symmetry": "B2", "allowed_in": "neither Raman nor infrared", "gruneisen_parameter": 1.0, "slope_cm-1_per_GPa": 8.2, "kinetic_energy_and_motion": "Li 75%, O 24%"}, {"frequency_cm-1": 680, "symmetry": "A1", "allowed_in": "Raman and infrared", "gruneisen_parameter": 0.63, "slope_cm-1_per_GPa": 5.3, "kinetic_energy_and_motion": "O 62%, Li 26%; stretches Ge–O antisymmetrically"}, {"frequency_cm-1": 745, "symmetry": "E2", "allowed_in": "Raman", "gruneisen_parameter": 0.62, "slope_cm-1_per_GPa": 5.7, "kinetic_energy_and_motion": "O 81%, Ge 18%; stretches Ge–O antisymmetrically"}, {"frequency_cm-1": 746, "symmetry": "E1", "allowed_in": "Raman and infrared", "gruneisen_parameter": 0.63, "slope_cm-1_per_GPa": 5.7, "kinetic_energy_and_motion": "O 80%, Ge 18%; stretches Ge–O antisymmetrically"}, {"frequency_cm-1": 752, "symmetry": "B2", "allowed_in": "neither Raman nor infrared", "gruneisen_parameter": 0.69, "slope_cm-1_per_GPa": 6.4, "kinetic_energy_and_motion": "O 71%, Li 23%; stretches Ge–O"}, {"frequency_cm-1": 766, "symmetry": "A1", "allowed_in": "Raman and infrared", "gruneisen_parameter": 0.56, "slope_cm-1_per_GPa": 5.3, "kinetic_energy_and_motion": "O 93%; stretches Ge–O symmetrically"}, {"frequency_cm-1": 783, "symmetry": "B2", "allowed_in": "neither Raman nor infrared", "gruneisen_parameter": 0.62, "slope_cm-1_per_GPa": 6.0, "kinetic_energy_and_motion": "O 82%; stretches Ge–O"}], "bulk_modulus_GPa": 81, "percent_change_of_axes_for_1_percent_of_volume": {"a": 0.33, "c": 0.34}}, "ground_state": {"method": "r²SCAN", "program": "dft", "energy_above_hull_meV_per_atom": 4, "magnetic_order": "none"}, "notes_on_the_results": {"notes": ["A separate calculation of its harmonic spectrum, by frozen waves, found no imaginary mode at its own wavevectors.", "The remaining notes are on the crystal's structure and ground state.", "Learned potentials relaxed some other structures of this formula and put them higher, and DFT didn't calculate them, so one may still be lower."]}, "run_times": {"this_property": ["r²SCAN relaxation in a fixed cell, 5 runs (30 atoms, 196 k-points): from 12 s (1 step) to 29 s (5 steps) on 16 vCPUs (AMD EPYC), summing to 1.7 min.", "r²SCAN DFPT Γ-point phonons with their ground state, 3 runs (30 atoms, 75 k-points): 72 to 95 s each on 16 vCPUs (Intel Xeon), summing to 4.0 min.", "Together these used 92 vCPU-minutes."]}}